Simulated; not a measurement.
{"material": "Ni₂Ge on α-Ga₂O₃(0001)", "family": "contacts to zinc oxide and gallium oxide", "design": {"semiconductor": "alpha-Ga2O3", "face": "(0001)", "contact": "Ni2Ge"}, "name": "Ni₂Ge on α-Ga₂O₃(0001)", "semiconductor": "alpha-Ga2O3", "semiconductor_face": "(0001)", "contact": "Ni2Ge", "contact_structure": "Co₂Si type", "contact_space_group": "Pnma", "spin": "none, so any magnetic order is left out", "terminating_element": null, "segregated_element": null, "method": "Periodic cells of alternating semiconductor and contact, each with two interfaces and its own orientation of the contact, which takes the strain. The learned potential PET-MAD chose each cell's endings and arrangement. Our DFT code then relaxed all but the semiconductor's middle in r²SCAN (PAW, 480 eV). A barrier joins r²SCAN's Fermi level to the bulk's HSE06 band edges through the electrostatic potential in that middle, with spin–orbit coupling in the valence edge. It and the interface energy are means of the cell's two interfaces. The interface energy is against the bulk semiconductor and the strained contact, whose strain energy is the learned potential's, at the chemical potentials given, and against the pure element for any added atoms. A relaxation has settled once its forces are under 0.12 eV/Å and the next step promises under 0.03 eV, or once they are under 0.35 eV/Å and two steps have gained under 0.03 eV.", "check_against_measurements": {"summary": "This method failed its comparison with measurements on such contacts. Against published electron barriers of 28 contacts on ZnO and β-Ga₂O₃, it was 0.57 eV off (root mean square), and 0.28 eV too low on average. The difference between two contacts was 0.75 eV off, which is worse than the 0.25 eV of predicting none, as it makes barriers vary with the metal far more than measured ones do. Compounds and interface energies are unchecked. That comparison came before the search was made to favour stoichiometric faces, and a rerun of most of its cases was still worse than predicting none. The calculated gaps of ZnO and β-Ga₂O₃ are only 2.50 and 4.19 eV, against a measured 3.35 (as quoted in Allen's thesis, University of Canterbury, 2008) and 4.88 (as quoted by Mock et al., Physical Review B 96, 245205, 2017), so hole barriers are probably too low. So these values are this method's, and aren't known to be a real contact's.", "properties": {}}, "notes": ["every interface is clean and at 0 K; the search lets the outer 3 to 4 Å of each crystal mix, which for a reactive metal can take up most or all of the contact, as that may be only 11 Å thick", "the search is short and can miss the lowest arrangement, and the barriers have no image lowering or band bending", "the k-mesh is shifted to leave out the zone's centre, so states at a band's very edge aren't sampled; a negative barrier means that the Fermi level lies in the band, and its size is rough", "VASP supplied the band edges' small steps from the k-mesh to the true extrema, and the spin–orbit shift"], "caution": "Some of these results are doubtful; see the notes after them.", "electron_barrier_eV": 2.02, "hole_barrier_eV": 2.6, "hse06_band_gap_eV": 4.62, "interface_energy_J_per_m2": 0.58, "values_are": "means over the cells", "cells_without_a_result": 0, "barrier_standard_error_eV": 0.53, "barrier_standard_error_is": "from the difference between a cell's two interfaces", "chemical_potentials_against_the_elements_eV": {"Ga": -2.59, "O": -1.72, "Ni": -0.19, "Ge": -0.39}, "cells": [{"contact_face": "(011)", "contact_strains_percent": [6.3, -2.2], "area_angstrom2": 43.0, "formula": "Ga36Ge20Ni28O60", "electron_barrier_eV": 2.32, "hole_barrier_eV": 2.3, "interface_energy_J_per_m2": 0.49, "k_mesh": [6, 4, 1], "largest_force_eV_per_angstrom": 0.046, "relaxation_settled": true, "thickest_mixed_layer_angstrom": 0.0, "contact_atoms": 48, "contact_atoms_over_3.6_angstrom_from_the_semiconductors": 36, "structure_from_the_learned_potential": {"lattice_angstrom": [[4.984, 0.0, 0.0], [0.0, 8.633, 0.0], [-0.077, -1.666, 36.785]], "species": ["Ni", "Ni", "Ni", "Ni", "Ni", "Ni", "Ni", "Ni", "Ge", "Ge", "Ge", "Ge", "Ni", "Ni", "Ge", "Ge", "O", "O", "O", "O", "O", "O", "Ga", "Ga", "Ga", "Ga", "O", "O", "O", "O", "O", "O", "Ga", "Ga", "Ga", "Ga", "O", "O", "O", "O", "O", "O", "Ga", "Ga", "Ga", "Ga", "O", "O", "O", "O", "O", "O", "Ga", "Ga", "Ga", "Ga", "O", "O", "O", "O", "O", "O", "Ga", "Ga", "Ga", "Ga", "O", "O", "O", "O", "O", "O", "Ga", "Ga", "Ga", "Ga", "O", "O", "O", "O", "O", "O", "Ga", "Ga", "Ga", "Ga", "O", "O", "O", "O", "O", "O", "Ga", "Ga", "Ga", "Ga", "O", "O", "O", "O", "O", "O", "Ga", "Ga", "Ga", "Ga", "O", "O", "O", "O", "O", "O", "Ge", "Ge", "Ni", "Ni", "Ge", "Ge", "Ge", "Ge", "Ni", "Ni", "Ni", "Ni", "Ni", "Ni", "Ni", "Ni", "Ge", "Ge", "Ge", "Ge", "Ni", "Ni", "Ni", "Ni", "Ni", "Ni", "Ni", "Ni", "Ge", "Ge", "Ge", "Ge"], "cartesian_positions_angstrom": [[0.888, 4.835, -14.998], [1.697, 0.516, -14.982], [2.856, 6.579, -14.104], [4.713, 2.256, -14.101], [0.366, 7.176, -13.962], [2.216, 2.873, -13.961], [4.106, 4.672, -12.919], [3.473, 0.332, -12.918], [1.519, 4.966, -12.666], [1.075, 0.658, -12.647], [3.349, 2.55, -11.935], [4.245, 6.884, -11.898], [1.876, 7.187, -11.879], [0.707, 2.879, -11.867], [2.403, 7.207, -9.62], [0.063, 2.881, -9.606], [4.108, 7.154, -8.999], [4.222, 4.341, -8.952], [4.121, 1.488, -8.949], [1.688, 0.054, -8.922], [1.6, 5.769, -8.916], [1.702, 2.824, -8.888], [4.956, 0.002, -8.072], [2.523, 4.325, -8.043], [0.008, 5.748, -7.693], [2.49, 1.444, -7.67], [0.731, 7.297, -6.74], [3.293, 5.635, -6.733], [3.451, 0.025, -6.735], [3.244, 2.984, -6.709], [0.974, 4.344, -6.711], [0.781, 1.307, -6.711], [0.008, 2.88, -5.904], [2.486, 7.193, -5.912], [4.984, 0.004, -5.29], [2.492, 4.313, -5.278], [1.736, 8.497, -4.482], [4.23, 1.569, -4.474], [1.509, 2.88, -4.471], [4.227, 4.185, -4.473], [1.742, 5.888, -4.481], [4.003, 7.198, -4.483], [2.492, 1.439, -3.657], [0.0, 5.755, -3.657], [0.0, 2.878, -3.064], [2.492, 7.194, -3.064], [0.757, 4.445, -2.24], [3.249, 2.75, -2.24], [0.979, 1.439, -2.24], [3.249, 0.128, -2.24], [0.757, 7.066, -2.24], [3.471, 5.755, -2.24], [2.492, 4.316, -1.417], [0.0, 0.0, -1.417], [2.492, 1.439, -0.823], [0.0, 5.755, -0.823], [4.228, 1.311, 0.0], [1.736, 3.006, 0.0], [4.005, 4.316, 0.0], [1.736, 5.627, 0.0], [4.228, 7.322, 0.0], [1.513, 8.633, 0.0], [0.0, 2.878, 0.823], [2.492, 7.194, 0.823], [2.492, 4.316, 1.417], [4.984, 8.633, 1.417], [3.249, 5.884, 2.24], [0.757, 4.188, 2.24], [3.471, 2.878, 2.24], [0.757, 1.567, 2.24], [3.249, 8.505, 2.24], [0.979, 7.194, 2.24], [0.0, 5.755, 3.064], [2.492, 1.439, 3.064], [0.0, 2.878, 3.657], [2.492, 7.194, 3.657], [1.736, 2.749, 4.485], [4.229, 4.445, 4.487], [1.514, 5.755, 4.484], [4.226, 7.062, 4.484], [1.737, 0.13, 4.481], [4.004, 1.441, 4.483], [2.491, 4.316, 5.307], [4.985, 8.633, 5.3], [0.0, 5.752, 5.908], [2.492, 1.443, 5.905], [0.758, 7.326, 6.716], [3.477, 8.632, 6.713], [0.754, 1.31, 6.718], [3.249, 3.015, 6.727], [3.241, 5.623, 6.728], [0.984, 4.311, 6.73], [2.492, 7.2, 7.523], [-0.0, 2.874, 7.537], [4.977, 8.632, 8.147], [2.499, 4.319, 8.159], [1.741, 8.527, 8.952], [4.014, 7.166, 8.953], [4.204, 1.572, 8.957], [1.693, 5.877, 8.979], [1.536, 2.853, 8.98], [4.254, 4.215, 8.986], [2.494, 1.433, 9.914], [-0.006, 5.764, 9.938], [2.463, 7.187, 10.285], [0.029, 2.876, 10.316], [3.284, 0.055, 11.13], [3.387, 5.743, 11.16], [3.298, 2.823, 11.171], [0.866, 1.391, 11.192], [0.766, 7.171, 11.199], [0.878, 4.355, 11.243], [4.923, -0.003, 11.849], [2.582, 4.306, 11.86], [4.298, 0.011, 14.108], [3.121, 4.336, 14.116], [0.756, 4.653, 14.152], [1.659, 0.354, 14.18], [3.922, 2.231, 14.892], [3.49, 6.555, 14.906], [1.528, 2.571, 15.166], [0.895, 6.863, 15.167], [2.786, 0.011, 16.205], [4.633, 4.339, 16.206], [0.289, 0.644, 16.343], [2.146, 4.955, 16.345], [3.305, 2.365, 17.232], [4.114, 6.679, 17.242], [1.458, 7.108, 17.436], [0.974, 2.792, 17.437], [3.441, 4.604, 18.314], [3.977, 0.29, 18.313], [0.801, 5.013, 18.485], [1.632, 0.695, 18.485], [2.761, 6.811, 19.433], [4.657, 2.494, 19.433], [2.165, 3.042, 19.596], [0.269, 7.361, 19.6], [4.123, 4.839, 20.544], [3.294, 0.523, 20.546], [1.482, 5.247, 20.714], [0.951, 0.926, 20.716], [3.465, 2.748, 21.597], [3.954, 7.062, 21.597]]}, "structure_relaxed_in_r2scan": {"lattice_angstrom": [[4.984, 0.0, 0.0], [0.0, 8.633, 0.0], [-0.069, -1.764, 36.795]], "species": ["Ni", "Ni", "Ni", "Ni", "Ni", "Ni", "Ni", "Ni", "Ge", "Ge", "Ge", "Ge", "Ni", "Ni", "Ge", "Ge", "O", "O", "O", "O", "O", "O", "Ga", "Ga", "Ga", "Ga", "O", "O", "O", "O", "O", "O", "Ga", "Ga", "Ga", "Ga", "O", "O", "O", "O", "O", "O", "Ga", "Ga", "Ga", "Ga", "O", "O", "O", "O", "O", "O", "Ga", "Ga", "Ga", "Ga", "O", "O", "O", "O", "O", "O", "Ga", "Ga", "Ga", "Ga", "O", "O", "O", "O", "O", "O", "Ga", "Ga", "Ga", "Ga", "O", "O", "O", "O", "O", "O", "Ga", "Ga", "Ga", "Ga", "O", "O", "O", "O", "O", "O", "Ga", "Ga", "Ga", "Ga", "O", "O", "O", "O", "O", "O", "Ga", "Ga", "Ga", "Ga", "O", "O", "O", "O", "O", "O", "Ge", "Ge", "Ni", "Ni", "Ge", "Ge", "Ge", "Ge", "Ni", "Ni", "Ni", "Ni", "Ni", "Ni", "Ni", "Ni", "Ge", "Ge", "Ge", "Ge", "Ni", "Ni", "Ni", "Ni", "Ni", "Ni", "Ni", "Ni", "Ge", "Ge", "Ge", "Ge"], "cartesian_positions_angstrom": [[0.877, 4.939, -14.995], [1.697, 0.621, -14.99], [2.844, 6.526, -14.126], [4.714, 2.201, -14.119], [0.381, 7.296, -13.926], [2.194, 2.983, -13.927], [4.086, 4.622, -12.956], [3.464, 0.278, -12.965], [1.456, 4.985, -12.651], [1.113, 0.672, -12.641], [3.353, 2.468, -11.948], [4.227, 6.806, -11.918], [1.913, 7.162, -11.884], [0.662, 2.856, -11.873], [2.426, 7.196, -9.605], [0.054, 2.875, -9.594], [4.125, 7.147, -8.969], [4.217, 4.339, -8.945], [4.118, 1.475, -8.935], [1.693, 0.045, -8.918], [1.606, 5.765, -8.901], [1.698, 2.821, -8.881], [4.967, -0.0, -8.056], [2.52, 4.319, -8.033], [0.009, 5.747, -7.687], [2.494, 1.441, -7.667], [0.735, 7.294, -6.727], [3.294, 5.631, -6.724], [3.453, 0.024, -6.725], [3.242, 2.979, -6.703], [0.972, 4.345, -6.704], [0.786, 1.306, -6.708], [0.008, 2.878, -5.902], [2.489, 7.192, -5.909], [4.986, 0.001, -5.285], [2.493, 4.314, -5.276], [1.738, 8.498, -4.48], [4.231, 1.567, -4.475], [1.511, 2.88, -4.471], [4.227, 4.185, -4.472], [1.741, 5.887, -4.479], [4.003, 7.197, -4.48], [2.492, 1.439, -3.657], [0.0, 5.755, -3.657], [0.0, 2.878, -3.064], [2.492, 7.194, -3.064], [0.757, 4.445, -2.24], [3.249, 2.75, -2.24], [0.979, 1.439, -2.24], [3.249, 0.128, -2.24], [0.757, 7.066, -2.24], [3.471, 5.755, -2.24], [2.492, 4.316, -1.417], [0.0, 0.0, -1.417], [2.492, 1.439, -0.823], [0.0, 5.755, -0.823], [4.228, 1.311, 0.0], [1.736, 3.006, 0.0], [4.005, 4.316, 0.0], [1.736, 5.627, 0.0], [4.228, 7.322, 0.0], [1.513, 8.633, 0.0], [0.0, 2.878, 0.823], [2.492, 7.194, 0.823], [2.492, 4.316, 1.417], [4.984, 8.633, 1.417], [3.249, 5.884, 2.24], [0.757, 4.188, 2.24], [3.471, 2.878, 2.24], [0.757, 1.567, 2.24], [3.249, 8.505, 2.24], [0.979, 7.194, 2.24], [0.0, 5.755, 3.064], [2.492, 1.439, 3.064], [0.0, 2.878, 3.657], [2.492, 7.194, 3.657], [1.736, 2.751, 4.481], [4.228, 4.445, 4.483], [1.512, 5.756, 4.482], [4.227, 7.065, 4.48], [1.736, 0.13, 4.478], [4.004, 1.442, 4.48], [2.491, 4.318, 5.305], [4.985, 8.634, 5.299], [-0.001, 5.754, 5.905], [2.491, 1.444, 5.902], [0.756, 7.328, 6.713], [3.475, 8.634, 6.711], [0.752, 1.314, 6.715], [3.248, 3.016, 6.723], [3.241, 5.626, 6.723], [0.982, 4.315, 6.724], [2.491, 7.202, 7.516], [-0.002, 2.879, 7.528], [4.977, 8.636, 8.141], [2.496, 4.322, 8.152], [1.743, 8.534, 8.945], [4.015, 7.17, 8.946], [4.201, 1.576, 8.951], [1.692, 5.884, 8.965], [1.534, 2.856, 8.968], [4.25, 4.22, 8.972], [2.493, 1.44, 9.91], [-0.006, 5.768, 9.929], [2.466, 7.195, 10.274], [0.02, 2.883, 10.3], [3.29, 0.059, 11.122], [3.382, 5.749, 11.141], [3.294, 2.837, 11.162], [0.87, 1.406, 11.174], [0.77, 7.176, 11.187], [0.862, 4.369, 11.214], [4.933, 0.008, 11.837], [2.562, 4.32, 11.848], [4.339, 0.047, 14.118], [3.083, 4.375, 14.127], [0.769, 4.734, 14.155], [1.646, 0.438, 14.188], [3.885, 2.236, 14.882], [3.54, 6.556, 14.895], [1.531, 2.628, 15.205], [0.914, 6.918, 15.198], [2.806, -0.06, 16.169], [4.616, 4.263, 16.166], [0.285, 0.714, 16.363], [2.154, 5.022, 16.368], [3.302, 2.31, 17.23], [4.12, 6.625, 17.237], [1.443, 7.135, 17.463], [0.993, 2.822, 17.464], [3.469, 4.553, 18.295], [3.952, 0.24, 18.293], [0.817, 5.03, 18.505], [1.619, 0.714, 18.504], [2.77, 6.74, 19.414], [4.651, 2.419, 19.411], [2.159, 3.072, 19.623], [0.278, 7.393, 19.626], [4.112, 4.777, 20.532], [3.311, 0.462, 20.534], [1.461, 5.253, 20.743], [0.975, 0.934, 20.745], [3.485, 2.667, 21.573], [3.937, 6.981, 21.572]]}}, {"contact_face": "(011)", "contact_strains_percent": [6.3, -2.2], "area_angstrom2": 43.0, "formula": "Ga36Ge19Ni28O60", "electron_barrier_eV": 1.73, "hole_barrier_eV": 2.9, "interface_energy_J_per_m2": 0.67, "rough_electron_barriers_at_the_semiconductors_upper_and_lower_faces_from_the_field_in_its_middle_eV": [0.67, 2.78], "k_mesh": [6, 4, 1], "largest_force_eV_per_angstrom": 0.142, "relaxation_settled": true, "thickest_mixed_layer_angstrom": 0.0, "contact_atoms": 47, "contact_atoms_over_3.6_angstrom_from_the_semiconductors": 32, "structure_from_the_learned_potential": {"lattice_angstrom": [[4.984, 0.0, 0.0], [0.0, 8.633, 0.0], [-0.34, 2.78, 35.939]], "species": ["Ni", "Ni", "Ni", "Ni", "Ni", "Ni", "Ni", "Ni", "Ge", "Ge", "Ge", "Ge", "Ni", "Ni", "Ge", "Ge", "O", "O", "O", "O", "O", "O", "Ga", "Ga", "Ga", "Ga", "O", "O", "O", "O", "O", "O", "Ga", "Ga", "Ga", "Ga", "O", "O", "O", "O", "O", "O", "Ga", "Ga", "Ga", "Ga", "O", "O", "O", "O", "O", "O", "Ga", "Ga", "Ga", "Ga", "O", "O", "O", "O", "O", "O", "Ga", "Ga", "Ga", "Ga", "O", "O", "O", "O", "O", "O", "Ga", "Ga", "Ga", "Ga", "O", "O", "O", "O", "O", "O", "Ga", "Ga", "Ga", "Ga", "O", "O", "O", "O", "O", "O", "Ga", "Ga", "Ga", "Ga", "O", "O", "O", "O", "O", "O", "Ga", "Ga", "Ga", "Ga", "O", "O", "O", "O", "O", "O", "Ge", "Ge", "Ni", "Ni", "Ge", "Ni", "Ge", "Ni", "Ge", "Ni", "Ni", "Ni", "Ni", "Ni", "Ni", "Ge", "Ge", "Ge", "Ge", "Ni", "Ni", "Ni", "Ni", "Ni", "Ni", "Ni", "Ni", "Ge", "Ge", "Ge", "Ge"], "cartesian_positions_angstrom": [[3.412, 5.203, -15.016], [4.177, 0.884, -14.984], [0.374, 3.467, -14.107], [2.23, 7.789, -14.108], [2.864, 2.868, -13.964], [4.721, 7.162, -13.969], [0.971, 1.066, -12.92], [1.643, 5.359, -12.931], [4.033, 5.078, -12.675], [3.562, 0.754, -12.647], [0.871, 7.468, -11.942], [1.755, 3.137, -11.903], [4.37, 2.86, -11.878], [3.215, 7.166, -11.869], [4.898, 2.886, -9.618], [2.554, 7.194, -9.608], [1.618, 2.838, -8.993], [1.629, 5.8, -8.955], [1.732, 0.022, -8.944], [4.182, 4.368, -8.92], [4.093, 1.451, -8.912], [4.193, 7.139, -8.887], [2.466, 4.319, -8.071], [0.03, 0.006, -8.04], [2.498, 1.433, -7.692], [4.983, 5.758, -7.674], [3.224, 2.981, -6.738], [0.961, 4.342, -6.732], [0.801, 1.317, -6.729], [3.274, 5.623, -6.71], [0.75, 7.297, -6.707], [3.465, 0.028, -6.708], [-0.006, 2.877, -5.913], [2.499, 7.195, -5.906], [4.983, -0.004, -5.279], [2.492, 4.32, -5.291], [1.734, 8.502, -4.47], [4.234, 1.571, -4.477], [1.511, 2.881, -4.48], [4.228, 4.181, -4.479], [1.739, 5.884, -4.47], [4.001, 7.196, -4.468], [2.492, 1.439, -3.657], [0.0, 5.755, -3.657], [0.0, 2.878, -3.064], [2.492, 7.194, -3.064], [0.757, 4.445, -2.24], [3.249, 2.75, -2.24], [0.979, 1.439, -2.24], [3.249, 0.128, -2.24], [0.757, 7.066, -2.24], [3.471, 5.755, -2.24], [2.492, 4.316, -1.417], [0.0, 0.0, -1.417], [2.492, 1.439, -0.823], [0.0, 5.755, -0.823], [4.228, 1.311, 0.0], [1.736, 3.006, 0.0], [4.005, 4.316, 0.0], [1.736, 5.627, 0.0], [4.228, 7.322, 0.0], [1.513, 8.633, 0.0], [0.0, 2.878, 0.823], [2.492, 7.194, 0.823], [2.492, 4.316, 1.417], [4.984, 8.633, 1.417], [3.249, 5.884, 2.24], [0.757, 4.188, 2.24], [3.471, 2.878, 2.24], [0.757, 1.567, 2.24], [3.249, 8.505, 2.24], [0.979, 7.194, 2.24], [0.0, 5.755, 3.064], [2.492, 1.439, 3.064], [0.0, 2.878, 3.657], [2.492, 7.194, 3.657], [1.732, 2.75, 4.508], [4.234, 4.441, 4.509], [1.515, 5.759, 4.509], [4.222, 7.063, 4.504], [1.742, 0.131, 4.502], [4.005, 1.446, 4.505], [2.495, 4.317, 5.304], [4.984, 8.634, 5.29], [0.005, 5.752, 5.902], [2.487, 1.447, 5.899], [0.758, 7.332, 6.724], [3.253, 5.615, 6.748], [0.758, 1.32, 6.753], [3.471, 0.014, 6.746], [3.239, 3.012, 6.757], [0.98, 4.317, 6.774], [2.495, 7.192, 7.503], [4.971, 2.88, 7.528], [4.982, 8.636, 8.128], [2.5, 4.33, 8.163], [4.029, 7.18, 8.96], [1.701, 5.908, 8.974], [1.722, 8.542, 8.983], [4.253, 1.601, 9.009], [4.245, 4.205, 9.029], [1.589, 2.86, 9.054], [2.53, 1.422, 9.855], [4.982, 5.772, 9.92], [2.477, 7.214, 10.269], [0.067, 2.918, 10.336], [3.289, 0.109, 11.075], [3.408, 5.825, 11.178], [0.895, 4.43, 11.185], [0.783, 7.184, 11.256], [3.393, 2.9, 11.404], [0.888, 1.459, 11.343], [4.848, 8.653, 11.943], [2.5, 4.53, 12.016], [0.587, 6.746, 13.276], [1.147, 2.009, 13.339], [3.546, 2.292, 13.348], [4.277, 0.239, 14.184], [1.769, 8.541, 14.209], [2.787, 4.301, 14.277], [0.423, 4.632, 14.275], [4.901, 2.53, 15.382], [1.97, 6.566, 15.396], [4.43, 6.442, 15.475], [2.412, 1.886, 15.494], [0.663, 0.118, 16.365], [1.31, 4.399, 16.475], [3.629, 4.113, 16.566], [3.298, 8.369, 16.485], [0.733, 6.534, 17.475], [1.165, 2.194, 17.476], [3.101, 6.166, 17.636], [3.794, 1.823, 17.61], [4.948, 4.324, 18.593], [1.972, 8.632, 18.542], [4.455, 8.14, 18.733], [2.464, 3.788, 18.765], [1.39, 6.306, 19.696], [0.531, 1.983, 19.698], [3.727, 5.908, 19.874], [3.179, 1.593, 19.86], [0.745, 8.405, 20.737], [1.184, 4.091, 20.753]]}, "structure_relaxed_in_r2scan": {"lattice_angstrom": [[4.984, 0.0, 0.0], [0.0, 8.633, 0.0], [-0.287, 2.833, 35.978]], "species": ["Ni", "Ni", "Ni", "Ni", "Ni", "Ni", "Ni", "Ni", "Ge", "Ge", "Ge", "Ge", "Ni", "Ni", "Ge", "Ge", "O", "O", "O", "O", "O", "O", "Ga", "Ga", "Ga", "Ga", "O", "O", "O", "O", "O", "O", "Ga", "Ga", "Ga", "Ga", "O", "O", "O", "O", "O", "O", "Ga", "Ga", "Ga", "Ga", "O", "O", "O", "O", "O", "O", "Ga", "Ga", "Ga", "Ga", "O", "O", "O", "O", "O", "O", "Ga", "Ga", "Ga", "Ga", "O", "O", "O", "O", "O", "O", "Ga", "Ga", "Ga", "Ga", "O", "O", "O", "O", "O", "O", "Ga", "Ga", "Ga", "Ga", "O", "O", "O", "O", "O", "O", "Ga", "Ga", "Ga", "Ga", "O", "O", "O", "O", "O", "O", "Ga", "Ga", "Ga", "Ga", "O", "O", "O", "O", "O", "O", "Ge", "Ge", "Ni", "Ni", "Ge", "Ni", "Ge", "Ni", "Ge", "Ni", "Ni", "Ni", "Ni", "Ni", "Ni", "Ge", "Ge", "Ge", "Ge", "Ni", "Ni", "Ni", "Ni", "Ni", "Ni", "Ni", "Ni", "Ge", "Ge", "Ge", "Ge"], "cartesian_positions_angstrom": [[3.36, 5.081, -15.025], [4.146, 0.763, -15.014], [0.338, 3.469, -14.137], [2.198, 7.797, -14.128], [2.853, 2.724, -13.95], [4.664, 7.032, -13.953], [0.946, 1.07, -12.972], [1.585, 5.365, -12.973], [3.942, 5.026, -12.679], [3.574, 0.708, -12.659], [0.834, 7.503, -11.965], [1.723, 3.17, -11.935], [4.389, 2.85, -11.894], [3.136, 7.156, -11.885], [4.915, 2.885, -9.615], [2.544, 7.193, -9.606], [1.623, 2.831, -8.956], [1.631, 5.796, -8.933], [1.727, 0.02, -8.926], [4.187, 4.36, -8.902], [4.099, 1.454, -8.898], [4.183, 7.138, -8.873], [2.472, 4.318, -8.057], [0.025, 0.004, -8.034], [2.495, 1.434, -7.693], [4.985, 5.758, -7.675], [3.224, 2.975, -6.716], [0.963, 4.349, -6.711], [0.799, 1.312, -6.712], [3.278, 5.623, -6.699], [0.744, 7.294, -6.691], [3.464, 0.035, -6.693], [-0.003, 2.878, -5.913], [2.498, 7.196, -5.906], [4.985, -0.001, -5.277], [2.494, 4.319, -5.288], [1.734, 8.5, -4.46], [4.235, 1.572, -4.466], [1.511, 2.886, -4.466], [4.228, 4.18, -4.467], [1.741, 5.883, -4.46], [4.001, 7.2, -4.459], [2.492, 1.439, -3.657], [0.0, 5.755, -3.657], [0.0, 2.878, -3.064], [2.492, 7.194, -3.064], [0.757, 4.445, -2.24], [3.249, 2.75, -2.24], [0.979, 1.439, -2.24], [3.249, 0.128, -2.24], [0.757, 7.066, -2.24], [3.471, 5.755, -2.24], [2.492, 4.316, -1.417], [0.0, 0.0, -1.417], [2.492, 1.439, -0.823], [0.0, 5.755, -0.823], [4.228, 1.311, 0.0], [1.736, 3.006, 0.0], [4.005, 4.316, 0.0], [1.736, 5.627, 0.0], [4.228, 7.322, 0.0], [1.513, 8.633, 0.0], [0.0, 2.878, 0.823], [2.492, 7.194, 0.823], [2.492, 4.316, 1.417], [4.984, 8.633, 1.417], [3.249, 5.884, 2.24], [0.757, 4.188, 2.24], [3.471, 2.878, 2.24], [0.757, 1.567, 2.24], [3.249, 8.505, 2.24], [0.979, 7.194, 2.24], [0.0, 5.755, 3.064], [2.492, 1.439, 3.064], [0.0, 2.878, 3.657], [2.492, 7.194, 3.657], [1.734, 2.751, 4.496], [4.234, 4.445, 4.495], [1.514, 5.756, 4.495], [4.224, 7.064, 4.495], [1.735, 0.132, 4.488], [4.004, 1.444, 4.494], [2.497, 4.317, 5.306], [4.983, 8.635, 5.297], [0.006, 5.756, 5.905], [2.486, 1.444, 5.9], [0.757, 7.338, 6.718], [3.249, 5.626, 6.726], [0.749, 1.318, 6.731], [3.469, 0.011, 6.736], [3.242, 3.009, 6.738], [0.983, 4.312, 6.746], [2.492, 7.196, 7.51], [4.974, 2.88, 7.53], [4.98, 8.643, 8.142], [2.496, 4.332, 8.155], [4.017, 7.18, 8.944], [1.696, 5.909, 8.953], [1.724, 8.56, 8.984], [4.231, 1.593, 8.987], [4.247, 4.214, 8.982], [1.562, 2.861, 9.01], [2.52, 1.455, 9.902], [4.974, 5.769, 9.913], [2.465, 7.218, 10.267], [0.043, 2.908, 10.314], [3.287, 0.097, 11.081], [3.383, 5.794, 11.132], [0.885, 4.415, 11.145], [0.769, 7.161, 11.236], [3.327, 2.873, 11.257], [0.864, 1.457, 11.342], [4.854, 8.63, 11.938], [2.518, 4.451, 11.953], [0.501, 6.741, 13.355], [1.158, 2.045, 13.393], [3.574, 2.251, 13.463], [4.28, 0.165, 14.214], [1.787, 8.506, 14.196], [2.79, 4.286, 14.247], [0.436, 4.563, 14.236], [4.944, 2.447, 15.448], [1.972, 6.53, 15.407], [4.418, 6.324, 15.509], [2.449, 1.809, 15.547], [0.672, 0.068, 16.369], [1.32, 4.345, 16.459], [3.636, 4.034, 16.568], [3.311, 8.282, 16.523], [0.752, 6.491, 17.471], [1.182, 2.141, 17.517], [3.111, 6.072, 17.672], [3.817, 1.735, 17.658], [4.972, 4.316, 18.584], [1.968, 8.614, 18.548], [4.455, 8.04, 18.783], [2.489, 3.705, 18.794], [1.389, 6.294, 19.701], [0.554, 1.972, 19.731], [3.725, 5.845, 19.909], [3.204, 1.52, 19.901], [0.767, 8.402, 20.743], [1.189, 4.096, 20.75]]}}], "notes_on_the_results": {"known_limit": "This design's search didn't favour stoichiometric faces.", "notes": ["in cells 1 and 2 the two interfaces together hold much more O than the semiconductor's formula gives, as the search could add and remove atoms; a real contact with less O to draw on could have another barrier", "the chemical potentials given are in the middle of the range that the two crystals allow; the search could add or remove atoms at those, as if from a reservoir, and the interface energy includes what that gained; had the two crystals been their only source, with pure elements left over, the same cells would give about 2.9 J/m², or less if those elements reacted in turn"]}, "run_times": ["structure search with the learned potential PET-MAD, 2 runs (143 to 144 atoms): 816 to 1,210 s each on 16 vCPUs (AMD EPYC).", "r²SCAN relaxation in our DFT code, 2 runs (143 to 144 atoms): 224 to 394 s each on 16 vCPUs (Intel Xeon).", "r²SCAN single point in our DFT code (144 atoms): 1,147 s on 16 vCPUs (AMD EPYC).", "r²SCAN single point in our DFT code (143 atoms): 220 s on 16 vCPUs (AMD EPYC)."]}